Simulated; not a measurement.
{"formula": "Mn6Rh5Pt", "space_group": "Immm", "property": "electric field gradients and quadrupole couplings", "method": {"name": "r²SCAN", "program": "dft", "known_error": "These runs use the DFT code's usual PAW data, as the ground state did."}, "notes": ["The gradients are for atoms at rest. Vzz is the tensor's principal value of largest size. A coupling is the size of eQVzz/h, for the isotope's tabulated quadrupole moment Q (Stone, IAEA, INDC(NDS)-0833, 2021). A site's number counts its element's sites in the structure's order.", "Spin–orbit coupling is left out, which can move the gradients at and beside Pt. In our tests it moved some heavy elements' by next to nothing, and Bi's in Bi₂Se₃ by over half.", "We haven't compared a gradient at Pt with measurement, so the known error doesn't cover it.", "The gradients are those of the magnetic state, whose order, uneven filling of the orbitals or slight distortion can give a site a gradient or an asymmetry that the structure's symmetry forbids. Where it makes a site's atoms differ, the largest is given. An NQR line leaves out the hyperfine field of that order, which would split it.", "The remaining notes are on the crystal's structure and ground state.", "r²SCAN can give a metal moments that are too large, or that the real one lacks, and can choose the wrong order.", "r²SCAN's large moments on Mn made several metals' volumes over 5% too large in our tests."], "caution": "Some of these results are doubtful; see the notes after them.", "structure": {"cell": {"a": 4.262, "b": 6.206, "c": 12.854}, "sites": [["Mn", "4g", 0, 0.2453, 0], ["Mn", "8l", 0, 0.2523, 0.3325], ["Rh", "2b", 0, 0.5, 0.5], ["Rh", "4i", 0, 0, 0.1687], ["Rh", "4j", 0.5, 0, 0.3333], ["Pt", "2c", 0.5, 0.5, 0]], "relaxed_in": "r²SCAN", "starting_structure": "a calculated one from the Alexandria database"}, "values": {"sites": {"Mn1": {"Vzz_1e21_V_per_m2": -0.47, "asymmetry": 0.57, "isotope": "55Mn", "quadrupole_coupling_size_MHz": 3.72, "highest_NQR_line_MHz": 1.06}, "Mn2": {"Vzz_1e21_V_per_m2": -0.69, "asymmetry": 0.91, "isotope": "55Mn", "quadrupole_coupling_size_MHz": 5.52, "highest_NQR_line_MHz": 1.48}, "Rh1": {"Vzz_1e21_V_per_m2": -0.93, "asymmetry": 0.21}, "Rh2": {"Vzz_1e21_V_per_m2": 1.55, "asymmetry": 0.46}, "Rh3": {"Vzz_1e21_V_per_m2": -1.93, "asymmetry": 0.9}, "Pt": {"Vzz_1e21_V_per_m2": -2.93, "asymmetry": 0.46, "Vzz_axis": "along b"}}}, "ground_state": {"method": "r²SCAN", "program": "dft", "energy_above_hull_meV_per_atom": 10, "magnetic_order": "antiferromagnetic", "kind_of_order_is_decided_in_this_method": false}, "notes_on_the_results": {"notes": ["At Pt, a coarser mesh of k-points changes the gradient by 6%.", "By Löwdin's projections in the DFT code, Pt's d orbitals hold 9.09 electrons, and dxy + dx²−y² − (dxz + dyz)/2 − dz² is −0.01, with z along the axis of Vzz. These counts move charge from anions to cations, so they compare only between sites with like neighbours, and to about 0.03 electron. A positive imbalance makes Vzz more positive, but uneven p orbitals, which aren't counted, often outweigh it.", "The gradient at Pt is what is left of large parts that cancel.", "At Mn1, Mn2, Rh1, Rh2 and Rh3, a coarser mesh of k-points may change the gradient by up to a quarter, or by 0.04 × 10²¹ V/m² where it is small.", "Where the asymmetry is near 1, Vzz's sign and axis say little.", "The remaining notes are on the crystal's structure and ground state.", "The magnetic order is undecided, since the lowest states are too close to rank with confidence.", "Against the structure on which the magnetic orders were first compared, the lowest one's relaxation strains the crystal by up to 2.1%."]}, "run_times": {"this_property": ["r²SCAN single point with electric field gradients, 3 runs (24 atoms, 576 k-points, spin-polarised): 2.4 to 4.9 min each on 16 vCPUs (Intel Xeon), summing to 11 min.", "r²SCAN search for the lowest filling of the orbitals with electric field gradients (24 atoms, 576 k-points, spin-polarised): 6.7 min on 16 vCPUs (Intel Xeon).", "r²SCAN single point with electric field gradients on a coarser k-mesh as a check (24 atoms, 270 k-points, spin-polarised): 98 s on 16 vCPUs (Intel Xeon).", "r²SCAN single point (24 atoms, 270 k-points, spin-polarised): 1.8 min on 16 vCPUs (Intel Xeon).", "Together these used 5.6 vCPU-hours."]}}